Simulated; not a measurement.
{"formula": "MgZn2", "space_group": "P6_3/mmc", "property": "surface energy and work function", "of": {"face": "(1 0 -1 1)", "termination": "half a plane of Zn, with 2 Zn at 0.32 Å beneath it as cut"}, "method": {"name": "r²SCAN on a slab", "program": "dft", "known_error": "In our r²SCAN tests, work functions were 0.2 eV too low on average and up to 0.7 (37 faces of 16 crystals), and five elements' mean surface energies within 21% of measurement; compounds' are untested."}, "notes": ["The surface stress is rough: in our test on one face of a metal, it went from 0.8 to 1.9 N/m with the mesh and the thickness.", "The cut leaves half of one plane on each side, and a face that ends in a whole plane can have very different values.", "The slab is bare and stoichiometric. A learned potential (PET-OMat) chose its cut and starting positions, from which r²SCAN relaxed it. A reconstruction may have been missed, and no other thickness was tried."], "values": {"surface_energy_J_per_m2": 1.07, "work_function_eV": 4.16, "tensile_surface_stress_averaged_over_directions_N_per_m": 1.7, "outer_atoms_move_out_from_slab_middle_A": {"Zn": -0.17}}, "structure": {"cell": {"a": 5.131, "c": 8.426}, "sites": [["Mg", "4f", "1/3", "2/3", 0.0625], ["Zn", "2a", 0, 0, 0], ["Zn", "6h", 0.8307, 0.6614, 0.25]], "relaxed_in": "r²SCAN", "starting_structure": "a calculated one from the Materials Project", "slab": {"atoms": 72, "thickness_A": 11.8, "surface_cell": {"a": 9.87, "b": 10.26, "gamma": 105.1}}}, "ground_state": {"method": "r²SCAN", "program": "dft", "energy_above_hull_meV_per_atom": 0, "magnetic_order": "none"}, "notes_on_the_results": {"notes": ["The cut breaks 38.9 Mg–Zn (3.01 Å), 14.3 Zn–Zn (2.52 to 2.59 Å) and 6.1 Mg–Mg (3.14 Å) bonds per nm², for the two new faces together.", "Another cut of this face gives 1.04 J/m², as the mean of its two sides.", "Another cut of this face gives 1.03 J/m², as the mean of its two sides."]}, "run_times": {"this_property": ["The learned potential PET-OMat, first guess at the structure, which DFT may not use (12 atoms): 9 s on 4 vCPUs (AMD EPYC).", "The learned potential PET-OMat, screening and relaxations of candidate slabs, 3 runs (at most 112 atoms): from 36 s (1 face) to 4.2 min (12 faces) on 16 vCPUs, summing to 5.8 min.", "r²SCAN relaxation in a fixed cell, 8 runs (cell with vacuum, 4 steps): from 19 s (24 atoms, 64 k-points) to 2.4 min (72 atoms, 16 k-points) on 16 vCPUs (AMD EPYC), summing to 10 min.", "r²SCAN single point, 12 runs: from 21 s (24 atoms, 121 k-points, cell with vacuum) to 3.8 min (72 atoms, 36 k-points, cell with vacuum) on 16 vCPUs (AMD EPYC), summing to 16 min.", "r²SCAN single point (12 atoms, 968 k-points): 24 s on 4 vCPUs (AMD EPYC).", "Together these used 8.6 vCPU-hours.", "These runs were for 8 cuts of its faces together."]}}